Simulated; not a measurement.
{"formula": "Ca2(CO3)F2", "space_group": "Pbcn", "property": "orbital make-up of the electronic states", "method": {"name": "r²SCAN, with Löwdin's projections of the states", "program": "our DFT code", "known_error": "In our tests on 61 crystals, our DFT code and VASP agreed within 0.05 eV on a centre and 1 point on a share nine times in ten, but another choice of orbitals often changes a share by 10 to 60% of itself, and typically moves a centre by 0.1 eV, or by 0.3 for an early metal's d and 0.7 for a metal's p."}, "notes": ["Our DFT code projects the states on free atoms' orbitals, made orthogonal by Löwdin's method, and our own script averages over energy, so counts and shares are approximate.", "A shell's centre is the mean energy of the middle 80% of its filled states, over all its element's atoms, and its marks are the means around their 10% and 90% points. Its count includes its share of the bonds, so a formally empty shell has one too.", "What a shell has below the lowest energy that is counted, as in the 2s bands of N, O and F, is left out, so its count can be short.", "Energies are from the valence-band top, and states are counted down to −12 eV. A shell may have gaps between its marks, so its centre is a mean and needn't be a level. Weight in a distant band can pull a mark far out, and the centre too.", "The shares of the highest filled and the lowest empty state are means over any states that are degenerate with them. Those within 0.3 eV can differ, since a flatter band nearby can outweigh that state.", "The rest of the states lies in shells that aren't named, such as most elements' outer s, or in no orbital, as between the atoms. Most metals' empty p shells aren't projected on, so their neighbours' counts and shares take in part of that weight.", "The empty d shell of Ca is projected on for the shares, and not for the counts.", "The d shell of Ca is wide enough to take in part of the neighbours' states, so its weight in the filled states can be too high.", "The remaining notes are on the crystal's structure and ground state.", "The gap in r²SCAN is typically 20 to 30% too narrow, by our tests."], "values": {"filled_shells": {"C 2p": {"electrons_per_atom": 1.4, "centre_eV": -5.71, "lower_mark_eV": -6.3, "upper_mark_eV": -4.7}, "O 2p": {"electrons_per_atom": 4.9, "centre_eV": -2.77, "lower_mark_eV": -6.6, "upper_mark_eV": -0.4}, "F 2p": {"electrons_per_atom": 5.8, "centre_eV": -2.82, "lower_mark_eV": -3.4, "upper_mark_eV": -1.8}}, "shares_within_0.3_eV_of_the_valence_band_top_percent": {"O 2p": 92, "Ca 3d": 3, "F 2p": 3, "the rest": 1}, "shares_within_0.3_eV_of_the_conduction_band_bottom_percent": {"C 2p": 45, "O 2p": 26, "Ca 3d": 23, "F 2p": 1, "the rest": 5}, "shares_of_the_highest_filled_state_percent": {"O 2p": 91, "F 2p": 5, "Ca 3d": 3, "the rest": 1}, "shares_of_the_lowest_empty_state_percent": {"C 2p": 46, "O 2p": 26, "Ca 3d": 23, "F 2p": 1, "the rest": 3}}, "structure": {"cell": {"a": 7.618, "b": 7.537, "c": 6.494}, "sites": [["Ca", "8d", 0.1759, 0.1613, 0.0344], ["C", "4c", 0, 0.5281, 0.25], ["O", "4c", 0, 0.6998, 0.25], ["O", "8d", 0.1329, 0.4446, 0.1785], ["F", "8d", 0.1199, 0.1211, 0.3979]], "relaxed_in": "r²SCAN", "starting_structure": "a measured one from the Crystallography Open Database"}, "ground_state": {"method": "r²SCAN", "program": "our DFT code", "energy_above_hull_meV_per_atom": 10, "magnetic_order": "none"}, "run_times": {"this_property": ["Our DFT code, r²SCAN single point with density of states, 2 runs (32 atoms, 4×4×4 k-mesh, 576-point k-mesh for the density of states): 37 to 47 s each on 16 vCPUs (AMD EPYC).", "Of these, the runs added for the analysis of the shells (methods run: r²SCAN) used 9.9 vCPU-minutes.", "Of these, the runs added for the analysis of the band edges (methods run: r²SCAN) used 13 vCPU-minutes.", "A calculation may also rest on runs that weren't added for it."]}}